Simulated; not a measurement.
{"material": "amorphous Ge₉Se₈₃S₈", "family": "infrared chalcogenide glasses", "design": {"base": "Se", "second": "S", "second_percent": 8, "third": "Ge", "third_percent": 9, "fourth": null, "fourth_percent": 0}, "nominal_atomic_percent": {"Ge": 9.0, "S": 8.0, "Se": 83.0}, "method": "One cell of this glass, which learned potentials quenched from the melt and DFT then relaxed. One cell's values scatter about the glass's. The melts were cooled under a load, which was chosen to bring six trial glasses near their measured densities. So fast a quench leaves more disorder than a real glass has, and the composition may really crystallise or unmix. VASP then calculated the cells in r²SCAN+rVV10 at one k-point, without spin. A learned potential proposes how the ions follow a strain or a field, and directions in which it slides are pinned. That can leave one cell's modulus a fifth too high. The moduli are Voigt's averages, an upper bound. Neighbours are counted within 0.4 Å of the sum of their covalent radii but not across four-membered rings, and their means are over the atoms. The mean bond length averages each kind of bond's median. The formation energy is from the elements' crystals and molecules, with no correction. The electrons' responses are plain r²SCAN's. The spectrum is of independent electrons on a finer mesh, with the empty bands raised by HSE06's shift. Tauc's line is fitted where α is 100,000 to 400,000 per cm. The index is at 1550 nm, from that spectrum alone. The index leaves out the defects' absorption, below the Tauc gap or under 0.25 eV in r²SCAN. A nearly gapless cell's index can be a fifth from the others'.", "check_against_measurements": {"summary": "Against measurements on chalcogenide films and glasses, this method's mean error, and its root-mean-square error in a change, were: density 3% low and 4% (32 cases, and 1 with no value); Young's modulus 14% low and 20% (32 cases); index 7% high and 11% (18 cases); dielectric constant κ 4% high and 24% (8 cases, and 2 with no value); Tauc gap 22% low and 29% (27 cases). Over amorphous materials of all sorts, they were 1% high and 2% for 50 bond lengths, and 1% high and 13% for 53 coordination numbers. Between like materials the Tauc gap did no better than predicting no change. There were too few cases to judge dielectric constant κ. No formation energy or thermal conductivity was compared.", "properties": {"density": {"bar": "met", "least_change_taken_as_resolved": "10%"}, "Young's modulus": {"bar": "missed, with an error in a change of 20%, against a bar of 13% and 44% for predicting no change", "least_change_taken_as_resolved": "22%"}, "refractive index": {"bar": "missed, with an error in a change of 11%, against a bar of 3.5% and 22% for predicting no change", "least_change_taken_as_resolved": "13%"}, "mean bond length": {"bar": "missed, with an error in a change of 2.7% among films, against a bar of 2% and 22% for predicting no change", "least_change_taken_as_resolved": "4%"}, "mean coordination number": {"bar": "missed, with an error in a change of 13% (15% among films), against a bar of 10% and 69% for predicting no change", "least_change_taken_as_resolved": "17%"}}, "failed": {"Tauc gap, between like materials": "an error in a change of 29%, against a bar of 9% and 24% for predicting no change"}}, "atoms_in_the_cell": {"Ge": 9, "S": 8, "Se": 83}, "density_g_per_cm3": 4.038, "youngs_modulus_gpa": 11.435, "mean_coordination": 2.18, "mean_bond_length_angstrom": 2.349, "formation_energy_ev_per_atom": 0.012, "static_dielectric_constant": 7.364, "refractive_index": 2.504, "bulk_modulus_gpa": 9.583, "shear_modulus_gpa": 4.394, "electronic_dielectric_constant": 6.237, "hse06_gap_between_levels_at_gamma_ev": 1.961, "failures": [], "structure_from_the_learned_potential": {"cubic_cell_side_angstrom": 14.486, "positions_angstrom": {"Ge": [[12.095, 12.557, 7.576], [10.084, 5.822, 10.631], [8.625, 7.675, 8.017], [1.646, 4.217, 13.622], [11.66, 8.654, 3.402], [7.086, 9.719, 0.815], [3.306, 12.233, 6.994], [5.558, 12.433, 2.943], [9.126, 11.757, 7.885]], "S": [[4.161, 9.04, 7.406], [2.454, 10.141, 7.129], [11.564, 0.15, 0.041], [2.547, 7.238, 4.109], [12.634, 5.34, 8.446], [5.375, 12.051, 6.202], [1.79, 12.26, 0.371], [5.191, 8.853, 10.941]], "Se": [[10.268, 12.914, 14.134], [13.476, 7.873, 2.052], [7.845, 5.778, 11.42], [0.809, 10.751, 13.417], [11.067, 1.834, 13.163], [9.869, 0.444, 10.008], [12.598, 0.674, 3.092], [2.505, 9.194, 13.441], [4.087, 1.927, 7.143], [7.42, 13.222, 8.746], [7.692, 13.082, 3.806], [4.752, 1.864, 11.438], [10.947, 11.554, 9.412], [14.134, 9.707, 10.498], [7.185, 12.178, 10.861], [13.404, 14.383, 8.335], [1.457, 4.102, 9.481], [1.073, 11.622, 9.874], [0.414, 9.521, 2.942], [5.964, 6.802, 2.945], [10.15, 2.983, 4.875], [6.853, 6.651, 9.09], [14.124, 3.743, 8.039], [11.723, 9.542, 14.069], [5.202, 3.841, 12.716], [7.722, 2.944, 8.064], [4.385, 10.265, 12.418], [3.68, 13.249, 9.134], [3.781, 7.672, 2.371], [3.355, 5.21, 12.303], [7.972, 2.856, 13.99], [8.592, 5.104, 13.804], [5.034, 10.702, 4.477], [5.528, 11.55, 0.772], [6.129, 7.646, 0.421], [5.452, 3.484, 8.275], [2.635, 5.744, 8.208], [2.335, 2.902, 1.027], [8.464, 2.339, 10.247], [5.352, 6.127, 5.313], [9.109, 6.638, 5.882], [7.405, 5.071, 5.505], [1.877, 0.684, 12.897], [11.657, 11.05, 3.478], [12.515, 7.681, 5.452], [7.573, 2.261, 3.01], [2.076, 13.101, 3.631], [0.94, 7.282, 8.003], [8.303, 10.337, 13.338], [0.592, 14.028, 0.153], [14.238, 13.414, 10.375], [13.642, 11.378, 2.25], [6.266, 2.79, 1.14], [11.838, 1.296, 11.016], [0.104, 6.036, 13.865], [0.471, 2.475, 12.408], [11.342, 5.501, 12.633], [13.584, 5.929, 11.746], [3.992, 14.253, 2.924], [8.402, 9.842, 2.82], [1.801, 13.706, 5.872], [5.063, 0.053, 12.879], [9.586, 7.805, 2.574], [13.341, 0.933, 5.251], [11.516, 3.871, 1.61], [13.683, 11.084, 6.617], [7.292, 13.874, 12.452], [9.755, 8.523, 13.154], [2.724, 0.892, 8.736], [11.13, 4.827, 3.714], [10.224, 13.068, 6.211], [11.739, 11.512, 12.867], [8.358, 9.779, 6.826], [8.54, 0.206, 2.363], [1.6, 5.159, 3.959], [11.655, 2.279, 6.449], [10.773, 4.172, 9.044], [12.323, 9.201, 7.174], [1.336, 8.173, 10.223], [13.43, 2.565, 1.935], [5.306, 9.989, 9.046], [3.308, 4.05, 2.812], [10.468, 7.897, 9.523]]}}, "structure_relaxed_by_dft": {"cubic_cell_side_angstrom": 14.533, "positions_angstrom": {"Ge": [[12.133, 12.742, 7.609], [10.308, 5.823, 10.813], [8.972, 7.906, 8.212], [1.895, 3.688, 12.957], [11.626, 8.732, 3.295], [6.974, 9.404, 1.475], [3.138, 12.538, 6.96], [5.641, 12.52, 2.975], [9.202, 11.889, 8.087]], "S": [[4.091, 9.405, 7.452], [2.344, 10.412, 7.058], [11.798, 0.179, 0.277], [1.811, 6.319, 4.054], [12.528, 5.439, 8.033], [5.294, 12.514, 6.357], [1.517, 12.222, 0.374], [4.874, 8.772, 10.928]], "Se": [[10.171, 13.272, 0.06], [13.282, 8.067, 1.683], [8.059, 5.632, 11.661], [0.674, 10.695, 13.435], [11.454, 1.942, 13.499], [9.939, 0.364, 10.491], [12.593, 0.644, 3.287], [2.25, 9.031, 13.658], [4.295, 1.979, 7.093], [7.478, 13.163, 9.14], [7.791, 13.194, 3.762], [5.097, 1.124, 11.208], [11.114, 11.59, 9.455], [14.098, 9.718, 10.435], [7.272, 11.778, 11.053], [13.519, 14.462, 8.488], [1.326, 4.202, 9.019], [0.98, 11.664, 9.99], [0.196, 9.701, 2.629], [5.267, 7.152, 3.665], [10.351, 3.45, 4.231], [6.931, 6.913, 8.99], [14.029, 3.939, 7.545], [11.721, 9.998, 13.987], [5.514, 3.211, 12.271], [7.918, 3.067, 8.434], [4.281, 9.848, 12.73], [3.36, 13.534, 9.122], [3.152, 8.079, 4.087], [3.719, 4.561, 11.671], [8.318, 2.911, 14.314], [8.569, 5.23, 13.941], [5.26, 10.992, 4.753], [5.334, 11.116, 1.099], [5.836, 7.288, 1.395], [5.602, 3.391, 8.481], [2.558, 5.914, 7.868], [2.626, 2.792, 0.5], [8.618, 2.327, 10.605], [6.185, 6.79, 6.753], [9.715, 6.617, 6.317], [7.78, 5.331, 5.884], [2.126, 0.338, 12.61], [11.406, 11.09, 3.401], [12.838, 7.921, 5.223], [7.076, 2.38, 3.087], [2.117, 13.102, 3.492], [0.906, 7.492, 7.63], [8.074, 9.837, 13.942], [0.541, 14.012, 14.242], [14.045, 13.349, 10.544], [13.46, 11.602, 2.267], [6.238, 2.622, 0.884], [11.968, 1.283, 11.305], [0.659, 5.737, 12.97], [0.678, 2.001, 11.78], [11.63, 5.371, 12.748], [13.601, 5.052, 11.39], [4.017, 14.264, 2.743], [8.15, 9.461, 3.545], [1.734, 13.962, 5.65], [5.187, 14.109, 12.961], [9.55, 7.657, 2.861], [12.981, 1.081, 5.505], [12.5, 3.895, 1.504], [13.704, 11.331, 6.516], [7.402, 13.348, 12.772], [9.918, 8.491, 13.529], [2.636, 1.187, 8.523], [11.974, 5.064, 3.472], [10.142, 13.291, 6.407], [11.048, 11.912, 12.856], [8.397, 9.914, 7.043], [8.556, 0.595, 2.692], [1.336, 6.026, 1.929], [11.073, 2.494, 6.158], [10.967, 4.226, 9.145], [12.468, 9.352, 7.011], [1.138, 8.141, 9.977], [13.986, 2.236, 2.199], [5.005, 10.272, 9.268], [3.293, 4.963, 1.128], [10.621, 8.042, 9.918]]}}, "run_times": ["melt and quench on a learned NEP in LAMMPS, and an anneal on PET-MAD-S 1.6, 6 runs (100 atoms): 1,056 to 1,418 s each on 4 vCPUs (AMD EPYC).", "r²SCAN+rVV10 relaxation in VASP, 6 runs (100 atoms): 509 to 3,985 s each on 16 vCPUs (AMD EPYC).", "r²SCAN response to a field in VASP, 4 runs (100 atoms): 1,487 to 2,286 s each on 16 vCPUs (AMD EPYC, Intel Xeon).", "r²SCAN+rVV10 force constants in VASP, 4 runs (100 atoms): 617 to 950 s each on 16 vCPUs (AMD EPYC, Intel Xeon).", "r²SCAN+rVV10 elastic constants in VASP, 6 runs (100 atoms): 928 to 2,068 s each on 16 vCPUs (AMD EPYC, Intel Xeon).", "HSE06 levels in VASP, 4 runs (100 atoms): 183 to 237 s each on 16 vCPUs (Intel Xeon).", "r²SCAN optical spectrum in VASP, 4 runs (100 atoms): 468 to 671 s each on 16 vCPUs (AMD EPYC, Intel Xeon)."]}